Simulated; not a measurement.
{"formula": "LiVO2", "space_group": "C2/m", "property": "magnetic ordering temperature, exchange couplings and magnons", "method": {"name": "r²SCAN linear response, with a classical Monte Carlo", "program": "The DFT code and UppASD 6.0.2"}, "notes": ["These values belong to the calculated collinear order, which may well not be the real one, and another order would have others.", "The spins are turned slightly, with all the electrons free to relax, and the energy is mapped on E = −Σ J e·e over pairs of unit vectors, so a positive J favours parallel spins.", "The magnons are from linear spin-wave theory without anisotropy.", "The response leaves out the U with which the crystal was relaxed.", "The Curie–Weiss temperature is much rougher than an ordering temperature, and can have the wrong sign where couplings compete.", "A coupling's neighbours are the number of such pairs that an atom of its first site has, on average.", "With the same couplings, quantum spins S would have mean-field and Curie–Weiss temperatures (S + 1)/S times as large as these classical ones.", "The remaining notes are on the crystal's structure and ground state.", "In our tests on oxides, the gap in r²SCAN with a U missed measured ones by 0.5 eV on average, and was about as often too wide as too narrow.", "r²SCAN+U can choose the wrong magnetic order, or give one to a crystal that really has none.", "With a U, an order of the d orbitals can distort a crystal far more than it really does."], "caution": "Some of these results are doubtful; see the notes after them.", "structure": {"cell": {"a": 5.087, "b": 2.905, "c": 5.153, "beta": 110.09}, "sites": [["Li", "2a", 0, 0, 0], ["V", "2d", 0, 0.5, 0.5], ["O", "4i", 0.2402, 0, 0.7315]], "relaxed_in": "r²SCAN+U (U = 1 eV on V)", "starting_structure": "a calculated one from the Materials Project"}, "values": {"neel_temperature_K": 206, "mean_field_temperature_K": 420, "curie_weiss_temperature_K": -141, "model_keeps_the_order": true, "magnon_bandwidth_meV": 176, "fastest_magnon_speed_km_per_s": 30, "slowest_magnon_speed_km_per_s": 3.7, "mean_spins_with_what_they_induce_μB": {"V": 1.85}, "chief_couplings": [{"pair": "V–V", "distance_Å": 2.91, "neighbours": 2, "spins": "parallel", "J_meV": 22.7}, {"pair": "V–V", "distance_Å": 2.93, "neighbours": 4, "spins": "opposed", "J_meV": -17.2}, {"pair": "V–V", "distance_Å": 5.05, "neighbours": 4, "spins": "opposed", "J_meV": -0.5}, {"pair": "V–V", "distance_Å": 5.11, "neighbours": 4, "spins": "opposed", "J_meV": -0.21}, {"pair": "V–V", "distance_Å": 5.81, "neighbours": 2, "spins": "parallel", "J_meV": -4.0}]}, "measured": ["Measured on LiVO2 (R-3m): Curie-Weiss temperature -1800 K (fit above 500 K transition, paramagnetic phase)."], "ground_state": {"method": "r²SCAN+U", "program": "dft", "energy_above_hull_meV_per_atom": 0, "magnetic_order": "antiferromagnetic", "kind_of_order_is_decided_in_this_method": false}, "notes_on_the_results": {"notes": ["In this calculation it is an insulator.", "All of one atom's couplings add up to: V +109 meV. In such a sum each counts as positive where it favours this order. The model fades them out between 7 and 14 Å, and each sum is of the faded ones, though the chief couplings are given whole. In the model, parallel spins lie 73 meV per spin above this order, with the structure held.", "In the model this order is stable against every small turn, so no spiral, canting or other order lies lower.", "In one direction its order has next to no stiffness, since its layers or chains are hardly coupled or since couplings cancel, and a lone layer or chain of such spins never quite orders. So the Monte Carlo's figure is only an estimate: the temperature at which the order spreads across the finite sample that was simulated, or across one of its layers. Whether and where the real crystal orders would depend on its anisotropy and on quantum fluctuations, which are left out.", "The response is on a k-mesh of 440 points, with a smearing of 0.05 eV.", "The remaining notes are on the crystal's structure and ground state.", "The crystal's relaxation began in space group R-3m with 4 atoms in the primitive cell, and didn't keep that symmetry.", "The magnetic order is undecided, since the states that were compared may fill their orbitals differently."]}, "run_times": {"this_property": ["r²SCAN single point (8 atoms, 224 k-points, spin-polarised, light settings): 14 s on 4 vCPUs (AMD EPYC).", "r²SCAN single point with exchange couplings (8 atoms, 440 k-points, spin-polarised): 1.9 min on 4 vCPUs (Intel Xeon).", "UppASD, classical Heisenberg Monte Carlo temperature scan with the model's ground state and spin waves (2 spins and 310 couplings per cell, supercells of some thousands of spins): 3.5 min on 2 vCPUs (AMD EPYC).", "Together these used 16 vCPU-minutes."]}}